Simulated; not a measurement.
{"formula": "Sr3SnN", "space_group": "Cmmm", "property": "orbital make-up of the electronic states", "method": {"name": "r²SCAN+rVV10, with Löwdin's projections of the states", "program": "our DFT code", "known_error": "In our tests on 61 crystals, our DFT code and VASP agreed within 0.05 eV on a centre and 1 point on a share nine times in ten, but another choice of orbitals often changes a share by 10 to 60% of itself, and typically moves a centre by 0.1 eV, or by 0.3 for an early metal's d and 0.7 for a metal's p."}, "notes": ["Our DFT code projects the states on free atoms' orbitals, made orthogonal by Löwdin's method, and our own script averages over energy, so counts and shares are approximate.", "A shell's centre is the mean energy of the middle 80% of its filled states, over all its element's atoms, and its marks are the means around their 10% and 90% points. Its count includes its share of the bonds, so a formally empty shell has one too.", "What a shell has below the lowest energy that is counted, as in the 2s bands of N, O and F, is left out, so its count can be short.", "Energies are from the Fermi level, and states are counted down to −12 eV, or −17 for Sn 5s. A shell may have gaps between its marks, so its centre is a mean and needn't be a level. Weight in a distant band can pull a mark far out, and the centre too.", "Densities of states are of both spins, and are converged to about 5%, except beside narrow peaks and in dips. Those at the Fermi level are averaged over about 0.1 eV, so beside a steep edge they take in its tail.", "The rest of the states lies in shells that aren't named, such as most elements' outer s, or in no orbital, as between the atoms. Most metals' empty p shells aren't projected on, so their neighbours' counts and shares take in part of that weight.", "The empty d shell of Sr is projected on for the shares, and not for the counts.", "The d shell of Sr is wide enough to take in part of the neighbours' states, so its weight at the Fermi level can be too high.", "These states are calculated without spin–orbit coupling, which would split Sn 5p."], "caution": "The crystal's structure or ground state is in some doubt; see the notes after the results.", "values": {"filled_shells": {"Sn 5s": {"electrons_per_atom": 1.7, "centre_eV": -6.9, "lower_mark_eV": -7.7, "upper_mark_eV": -5.6}, "Sn 5p": {"electrons_per_atom": 3.9, "centre_eV": -1.49, "lower_mark_eV": -2.7, "upper_mark_eV": -0.6}, "N 2p": {"electrons_per_atom": 4.8, "centre_eV": -1.61, "lower_mark_eV": -2.5, "upper_mark_eV": -1.0}}, "states_at_the_fermi_level_per_eV_per_atom": 0.076, "mean_states_per_eV_per_atom_in_ranges_from_the_fermi_level": {"−1.5 to 0 eV": 0.71, "−0.3 to 0 eV": 0.074, "0 to 0.3 eV": 0.1, "0 to 1.5 eV": 0.31}, "shares_at_the_fermi_level_percent": {"Sr 4d": 40, "Sn 5p": 32, "N 2p": 7, "Sn 5s": 6, "the rest": 15}, "states_at_the_fermi_level_per_eV_per_atom_of_its_element": {"Sr 4d": 0.051, "Sn 5s": 0.022, "Sn 5p": 0.12, "N 2p": 0.028}}, "structure": {"cell": {"a": 7.376, "b": 14.279, "c": 5.304}, "sites": [["Sr", "4e", 0.25, 0.25, 0], ["Sr", "4g", 0.2451, 0, 0], ["Sr", "4j", 0, 0.1463, 0.5], ["Sn", "4j", 0, 0.3874, 0.5], ["N", "4i", 0, 0.1257, 0]], "relaxed_in": "r²SCAN+rVV10", "starting_structure": "a calculated one from the Alexandria database"}, "ground_state": {"method": "r²SCAN+rVV10", "program": "our DFT code", "energy_above_hull_meV_per_atom": 14, "magnetic_order": "none"}, "notes_on_the_results": {"notes": ["Within 1.5 eV of the Fermi level the density of states, per eV and atom and averaged over about 0.1 eV, is highest (1.68) at −1.05 eV. It stays above half of that from −1.58 to −0.83 eV, which reaches beyond those 1.5 eV. Within 1.5 eV of the Fermi level it is lowest (0.064) at −0.05 eV.", "The remaining notes are on the crystal's structure and ground state.", "The ground state's bands, in r²SCAN+rVV10, touch or overlap only slightly, and that functional can close a real gap."]}, "run_times": {"this_property": ["Our DFT code, r²SCAN+rVV10 single point with density of states, 2 runs (10 atoms, 252 k-points, 1,300-point k-mesh for the density of states): 20 to 69 s each on 16 vCPUs.", "Of these, the runs added for the analysis of the shells (methods run: r²SCAN+rVV10) used 5.3 vCPU-minutes.", "Of these, the runs added for the analysis of the Fermi level (methods run: r²SCAN+rVV10) used 18 vCPU-minutes.", "A calculation may also rest on runs that weren't added for it."]}}